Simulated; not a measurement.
{"series": "HfO2 with 2 La on cation sites and 1 anion vacancy, in a cell of 32 formula units, stress-free", "what_changes": "the dopants' arrangement", "about": "These values are gathered from the members' own records, and the series may have further members that aren't given here. A pair of members is compared in the methods that have both. The methods disagree on it if two put it in opposite orders, each by more than any stated margin, and it's otherwise too close to tell if one is within that margin. Signs are counted likewise. A percentage is null where the mean size is within the margin. Agreement between methods doesn't show that they're right.", "quantities": [{"quantity": "the monoclinic (P2₁/c) phase's energy over the polar phase's, in meV per formula unit"}, {"quantity": "the tetragonal (P4₂/nmc) phase's energy over the polar phase's, in meV per formula unit"}, {"quantity": "the polar phase's gap, in eV", "methods_and_checks": ["DFT, from structures that the learned potential PET-MAD proposed. Each semilocal functional has its own relaxations, and any other method is a single point on those of r²SCAN+rVV10. The gap counts a defect's level. The nearest checks against measurements follow. The HSE06 gap, against a film of Hf0.5Zr0.5O2: 6% too high on 1 value (mark 10%). This met our marks."], "members": [{"member": "in quasi-random arrangement 1"}, {"member": "in quasi-random arrangement 2"}, {"member": "in quasi-random arrangement 3"}, {"member": "filling adjacent cation planes in turn, normal to the polar phase's b axis"}, {"member": "filling adjacent cation planes in turn, normal to the polar phase's c axis"}], "agreement": {"margin": 0.03, "all methods": {"on_each_member's_sign": {"agree": 5, "disagree": 0}, "on_each_pair's_order": {"agree": 9, "disagree": 0, "too_close_to_tell": 1}}}}, {"quantity": "the barrier to uniform reversal by the tetragonal structure, in meV per formula unit"}, {"quantity": "the barrier to uniform reversal across the cation planes, in meV per formula unit"}, {"quantity": "the barrier on the lowest free path found, in meV per formula unit"}, {"quantity": "the polarisation that reverses by the tetragonal structure, in μC/cm²", "methods_and_checks": ["DFT, from structures that the learned potential PET-MAD proposed. Each semilocal functional has its own relaxations, and any other method is a single point on those of r²SCAN+rVV10. The nearest checks against measurements follow, for r²SCAN+rVV10. The polarisation by the tetragonal route, against spontaneous ones inferred from Y-doped HfO2 films: 12% off on 3 values (mark 20%). This met our marks. That polarisation, against √3 times the remanent one of (111) HfO2 films with Ce, Y or Zr: 2.1 times as large on 5 values (mark 20%); the changes are 46% off; 2 of 2 go the right way. This missed our marks. A remanent value counts only the part of a film that is polar and switches."], "members": [{"member": "in quasi-random arrangement 1"}, {"member": "in quasi-random arrangement 2"}, {"member": "in quasi-random arrangement 3", "note": "Its own record lists a doubt. On the route by the tetragonal structure, in r²SCAN+rVV10, r²SCAN, PBEsol and LDA, an atom ends on another site than its own, as when it fills a vacancy. That hop is part of the route's energies and of the charge that it moves."}, {"member": "filling adjacent cation planes in turn, normal to the polar phase's b axis"}, {"member": "filling adjacent cation planes in turn, normal to the polar phase's c axis"}], "agreement": {"margin": 0.3, "all methods": {"on_each_member's_sign": {"agree": 5, "disagree": 0}, "on_each_pair's_order": {"agree": 8, "disagree": 0, "too_close_to_tell": 2}}}}, {"quantity": "the polarisation that reverses across the cation planes, in μC/cm²", "methods_and_checks": ["DFT, from structures that the learned potential PET-MAD proposed. Each semilocal functional has its own relaxations, and any other method is a single point on those of r²SCAN+rVV10. The nearest checks against measurements follow, for r²SCAN+rVV10. The polarisation by the tetragonal route, against spontaneous ones inferred from Y-doped HfO2 films: 12% off on 3 values (mark 20%). This met our marks. That polarisation, against √3 times the remanent one of (111) HfO2 films with Ce, Y or Zr: 2.1 times as large on 5 values (mark 20%); the changes are 46% off; 2 of 2 go the right way. This missed our marks. A remanent value counts only the part of a film that is polar and switches."], "members": [{"member": "in quasi-random arrangement 1"}, {"member": "in quasi-random arrangement 2"}, {"member": "in quasi-random arrangement 3", "note": "Its own record lists a doubt. On the route across the cation planes, in r²SCAN, an atom ends on another site than its own, as when it fills a vacancy. That hop is part of the route's energies and of the charge that it moves."}, {"member": "filling adjacent cation planes in turn, normal to the polar phase's b axis"}, {"member": "filling adjacent cation planes in turn, normal to the polar phase's c axis"}], "agreement": {"margin": 0.3, "all methods": {"on_each_member's_sign": {"agree": 5, "disagree": 0}, "on_each_pair's_order": {"agree": 9, "disagree": 0, "too_close_to_tell": 1}}}}]}